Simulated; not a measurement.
{"formula": "Sr3Ti2O7", "space_group": "I4/mmm", "property": "point defect", "of": {"defect": "Pm on Sr's site", "site": ["Sr", "4e", 0, 0, 0.1843]}, "method": {"name": "r²SCAN supercell at one k-point, searched from several starting structures in PBEsol, corrected for its size, and set against HSE06's band edges, with the energies of the states that are stable or nearly so from a larger supercell of 240 atoms, with the 4f electrons of Pm held in the core, as many as Pm³⁺ has", "program": "VASP 6.6.1, with our DFT code for the band edges and the permittivity, and pydefect 0.10.1 for the correction", "known_error": "This sort of defect wasn't checked systematically, but donors' levels deeper than 0.1 eV were 0.4 eV from measured ones on average, and anion vacancies' 0.6 eV; any level at which the 4f shell of Pm gains or loses an electron is missing, and so is any charge that needs one; formation energies were 0.5 eV off for Schottky and Frenkel pairs, nearly all in halides, and a like calculation of neutral oxygen vacancies was 0.8 eV off; those tests had no larger supercell."}, "notes": ["O₂ is taken as no richer than at 1000 K and 1 bar, and all else is at 0 K.", "Only the nearest neighbours are listed, so longer bonds may be left out. An element's sites are numbered in the order in which the structure lists them. In such a compound of Ti, HSE06's gap may be too wide as well as too narrow, and the levels' depths err with it. The edges' error also passes into the formation energies of charged states, and of those with a shallow or localised carrier.", "The remaining notes are on the crystal's structure and ground state.", "The gap in r²SCAN is typically 20 to 30% too narrow, by our tests."], "caution": "Some of these results are doubtful; see the notes after them.", "structure": {"cell": {"a": 3.902, "c": 20.343}, "sites": [["Sr", "2a", 0, 0, 0], ["Sr", "4e", 0, 0, 0.1843], ["Ti", "4e", 0, 0, 0.4024], ["O", "2b", 0, 0, 0.5], ["O", "4e", 0, 0, 0.3064], ["O", "8g", 0, 0.5, 0.0961]], "relaxed_in": "r²SCAN", "starting_structure": "a measured one from the Crystallography Open Database"}, "values": {"host_band_gap_eV": 3.44, "stable_charges": [1, 0], "transition_levels": [{"charges": "+1/0", "above_valence_band_eV": 3.44, "below_conduction_band_eV": 0.0, "kind": "shallow donor"}], "formation_energy_with_fermi_level_at_valence_band_top_eV": {"+1": -3.81, "0": -0.37}, "formation_energy_with_fermi_level_in_mid_gap_eV": -2.09, "growth_for_these_energies": {"favours_the_defect": "most", "chemical_potentials_from_elements_at_0_K_eV": {"Pm": -1.09, "Sr": -0.79}, "in_equilibrium_with": ["solid Pm₂O₃ from the Materials Project", "solid Sr₁₆Ti₁₂O₃₉ (structure by analogy)"]}}, "ground_state": {"method": "r²SCAN", "program": "our DFT code", "energy_above_hull_meV_per_atom": 0, "magnetic_order": "none"}, "notes_on_the_results": {"notes": ["Its formation energy is below zero at every Fermi level, so either the crystal takes up this defect in bulk, or a competing phase that would limit it isn't listed.", "Charges from +1 to −1 were calculated, in a supercell of 108 atoms whose images lie 11.7 Å apart. There, at one mean-value k-point, away from Γ, VASP relaxed 24 defect structures with PBEsol, and then, with r²SCAN, the best at each charge that the defect held. A relaxation stops, often at its first step in the second functional, once it is predicted to gain under 4 meV more in the first or 8 meV in the second, and that gain is counted. One that runs out of steps may have up to 50 meV left. The size correction (after Kumagai and Oba) uses a static permittivity of 28 to 183 by axis. Each of two sites of Sr had its own search through the charges. The numbers here are for the site Sr2, on which the defect costs least in r²SCAN, to within 0.05 eV, at a charge of +1.", "Aligned by the mean electrostatic potential, HSE06's valence-band top lies 0.71 eV below r²SCAN's, and its conduction-band bottom 0.41 eV above r²SCAN's, whose gap is 2.33 eV with the supercell's settings. Unless it is said below, a deep level stays put while those edges move, so its depth changes by that edge's shift.", "With r²SCAN, VASP also relaxed the states that are stable or nearly so in a larger supercell, of 240 atoms whose images lie 15.3 Å apart, and corrected them likewise. That changed their energies by −0.02 eV at +1. The results include those changes, while the structures and any other state's energy are the first cell's. Counting from the valence-band top, the first cell alone gave (+1/0) shallow, under 0.01 eV from the conduction-band bottom by a hydrogen-like model.", "The level (+1/0) is shallow: no deeper state of its electron was found by a search that began in PBEsol, and a hydrogen-like model with a calculated band mass of 0.66 free-electron masses binds it by under 0.01 eV.", "At a charge of +1, it has 9 O at 2.40 to 2.62 Å, where Sr had 9 O at 2.48 to 2.77 Å.", "The 4f electrons of Pm are held in the core, so any band edge, level or trapping that they would bring is left out. At a charge of −1 the extra electrons spread widely from each of the search's usual starting structures that settled in PBEsol, whose conduction band lies too low. So four distorted starting structures were relaxed again at a k-point where that band lies 0.58 eV higher. None gave a settled structure with those electrons localised in the gap. A DX centre isn't ruled out.", "The levels on the other site are only for information, and are from r²SCAN's energies in the first supercell, counted from HSE06's valence-band top. On Sr1 it costs 0.26 eV more in mid-gap, and has (+1/0) shallow, under 0.01 eV from the conduction-band bottom by a hydrogen-like model."]}, "run_times": {"this_property": ["Our DFT code, r²SCAN single point (12 atoms, 64 k-points): 7 s on 4 vCPUs (AMD EPYC).", "Our DFT code, HSE06 single point with band energies (12 atoms, 64 k-points, bands at 4 k-points): 12 min on 16 vCPUs (AMD EPYC).", "Our DFT code, r²SCAN single point with band energies (12 atoms, 144 k-points, bands at 4 k-points): 9 s on 4 vCPUs (AMD EPYC).", "Our DFT code, r²SCAN DFPT Γ-point phonons, permittivity and Born charges with their ground state (12 atoms, 100 k-points, further k-points of its own for the field's response): 16 s on 16 vCPUs (AMD EPYC).", "pydefect, finite-size charge corrections, 25 runs: 2 to 4 s each on 4 vCPUs, summing to 65 s.", "Its runs, timed or not, include those on the perfect crystal, and any on an element, but not those behind its hull of competing phases."]}}